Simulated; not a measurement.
{"formula": "ZrO2", "crystal": "monoclinic ZrO2", "space_group": "P2_1/c", "property": "how much a point defect lowers the lattice thermal conductivity", "of": {"defect": "In on Zr's site", "site": "4e (0.2237, 0.0419, 0.2903)", "charge": -1, "unpaired_electrons": 0, "guest's_distance_from_that_site_in_r²SCAN_Å": 0.05, "masses_amu": {"In": 114.8, "Zr": 91.2}, "1e20_per_cm3_as_percent_of_the_atoms": 0.12}, "series": ["Defects on Zr's site in monoclinic ZrO2, at a charge of −1, as scatterers of heat", "In on Zr's site in monoclinic ZrO2, at each charge, as a scatterer of heat", "In on Zr's site in different crystals, at a charge of −1, as a scatterer of heat"], "method": {"programs": "VASP 6.6.1 for the forces, phono3py 4.13 for three-phonon scattering and the Boltzmann equation, FourPhonon 1.3 for four-phonon scattering, and our own scripts for the sum over the three lowest branches, isotope scattering (by Tamura's formula), relaxations, force constants and T-matrix", "steps": ["The defect's spin and starting structure were taken from a separate search of ours in VASP, among several structures. By that search's energies in r²SCAN, set against HSE06's band edges, this is its stable charge for Fermi levels from 0.81 to 5.21 eV above the valence-band top, in a gap of 5.21 eV.", "It was relaxed in r²SCAN in supercells of 72 and 144 sites, and from r²SCAN's structure in HSE06 and in PBEsol in 72, each at that method's own lattice constants, in a uniform background charge. Its distances and stretching constants are given for the large supercell in r²SCAN, and for the small one in the other two.", "In each of those, force constants were calculated for the guest and its first neighbours, and for any far-moved or spin-bearing atoms and their neighbours, by moves of ±0.02 Å, with symmetry used for equivalent atoms. In r²SCAN's small supercell that was done for the nearest 14 atoms, out to about the second neighbours, and every method takes the outer ones' part from there. HSE06 and PBEsol take the change from the small supercell to the large one from r²SCAN. Further out, to about 9 Å, the change in the force constants comes from the defect's strain and the pure crystal's third-order constants.", "Each phonon's rate of scattering is the T-matrix's, which holds to all orders for one defect in an endless crystal (after Mingo and others, 2010). It's averaged over the defect's orientations, multiplied by the concentration, and added to the phonon's other rates. A rate that is given for a frequency is a weighted mean over the phonons within about 12% of it, each scaled to it as the fourth power (or within about 20% and as the square, for the pure crystal's). So near a sharp resonance it can be far from the rate at that very frequency. Mass and bonds interfere, so their separate parts don't add up to the whole. A resonance here is a frequency at which one scattering channel's phase shift rises through an odd multiple of π/2, where that channel scatters as strongly as it can. It may be sharp or very broad, and is counted only if the shift goes on by at least 0.1π before it falls back. The shifts are found with the crystal's spectrum smoothed over about 0.2% of its highest frequency, so a resonance that needs a sharper feature of that spectrum, such as a flat band's edge, isn't counted. In 200 tests on coarser grids of frequencies and wavevectors, 96% gave the same result within 3%. In the others the lowest resonance moved by up to 60%, or was found on only one grid.", "The pure crystal was relaxed in each method, at 0 K and with no thermal expansion. HSE06's was relaxed in r²SCAN with the hybrid's change in the forces and stress added, as found in a supercell of 72 atoms.", "Its harmonic force constants come from moving each atom by ±0.02 Å, in r²SCAN in a supercell of 144 atoms. HSE06's and PBEsol's are those, plus the method's own difference from r²SCAN in 72 atoms. Each supercell has one k-point, away from Γ, and a cutoff of 420 eV. The dipoles' long-range part has VASP's Born charges in PBEsol, and the electronic permittivity in r²SCAN from our DFT code. It's multiplied by 1.04 in HSE06 and 0.92 in PBEsol, as fitted to their distant force constants.", "Its third- and fourth-order constants were fitted to the forces in small, randomly shaken supercells, in r²SCAN and in PBEsol. HSE06 has no fit of its own. It takes r²SCAN's, with the third order multiplied by 1.03, the ratio of the two methods' cubic forces in one shaken supercell.", "The conductivity is the lattice's alone, with three-phonon, four-phonon and natural isotope scattering, and is a mean over directions unless one is named. Relaxation times were summed over a mesh of 2,197 wavevectors, except in the three lowest branches, which our own script summed over 6,000 distinct ones that crowd towards Γ. There the three- and four-phonon rates are interpolated, with the three-phonon ones near Γ calculated on meshes two and four times as fine. For longer waves than were calculated, both are taken to fall as the square of the frequency. What the full solution of the Boltzmann equation adds to the relaxation times' result was taken from a mesh of 125 wavevectors, and the tunnelling between branches was added."], "known_error": "This method missed our pass mark against measurements at 300 K. For 11 impurities that give few free carriers, r²SCAN's added thermal resistivity is typically off by a factor of 1.6, either way, where the mark was 1.5. The worst three are off by 2.5 to 3, and the conductivity itself typically by 22%. Of 21 pairs of their samples that differ clearly, 15 are in the right order. A twelfth impurity gave no result. No oxide is in that check. It's much worse for dopants that give free carriers. For five in Si, 3C-SiC and GaN, the measured added resistivity is typically four times r²SCAN's, and can be far more, probably because the carriers' own scattering is left out. So these values aren't those of a crystal with that many free carriers. The change in the force constants is cut off beyond the nearest atoms, in every method alike. Against r²SCAN's own forces for a frozen sound wave, on ten dopants, that put the bonds' part of the scattering off by about 10% in the middle of the acoustic band, and by a typical factor of 1.5 (2.7 at worst) at the lowest frequencies tested, either way. Against published calculations of 12 defects, r²SCAN's added resistivity is within 40% for nine. For three shallow dopants it's about two to four times smaller than theirs, which we haven't explained."}, "results": {"r²SCAN": {"mean_conductivity_at_300_K_without_free_carriers_W_per_m_K": {"pure": 10.9, "1e17 per cm³": 10.9, "1e18 per cm³": 10.9, "1e19 per cm³": 10.8, "1e20 per cm³": 10.2, "1e21 per cm³": 7.5}, "defects_per_cm3_that_lower_it_by": {"a tenth": 1.8e+20, "half": "over 1e21"}, "with_1e20_defects_per_cm3": {"fall_at_300_K_percent": 6.0, "added_thermal_resistivity_at_300_K_m_K_per_kW": 5.8, "conductivity_at_300_K_with_part_of_the_scattering_W_per_m_K": {"the change of mass alone": 10.8, "the change of the bonds alone": 10.4}, "other_conductivities_W_per_m_K": {"along a, at 300 K": {"pure": 10.6, "with_defects": 9.95}, "along b, at 300 K": {"pure": 12.6, "with_defects": 11.8}, "across a and b, at 300 K": {"pure": 9.39, "with_defects": 8.87}, "at 200 K": {"pure": 17.6, "with_defects": 15.8}, "at 400 K": {"pure": 8.03, "with_defects": 7.7}, "at 600 K": {"pure": 5.47, "with_defects": 5.35}, "with boundaries that limit free paths to 20 nm, at 300 K": {"pure": 5.2, "with_defects": 4.94}, "with boundaries that limit free paths to 100 nm, at 300 K": {"pure": 7.6, "with_defects": 7.12}, "with boundaries that limit free paths to 1000 nm, at 300 K": {"pure": 9.68, "with_defects": 9.06}}, "below_which_half_of_the_heat_is_carried_by_relaxation_times_at_300_K": {"frequency_THz": {"pure": 2.9}, "free_path_nm": {"pure": 27}}, "mean_scattering_rates_of_phonons_at_300_K_per_ns": {"1.5 THz": {"by_the_defects": 0.78, "by_their_mass_alone": 0.037, "by_their_bonds_alone": 0.7, "in_the_pure_crystal": 55}, "2 THz": {"by_the_defects": 2.6, "by_their_mass_alone": 0.13, "by_their_bonds_alone": 2.2, "in_the_pure_crystal": 85}, "3 THz": {"by_the_defects": 23, "by_their_mass_alone": 1.2, "by_their_bonds_alone": 15, "in_the_pure_crystal": 170}, "4 THz": {"by_the_defects": 44, "by_their_mass_alone": 4.5, "by_their_bonds_alone": 27, "in_the_pure_crystal": 270}, "6 THz": {"by_the_defects": 38, "by_their_mass_alone": 5.5, "by_their_bonds_alone": 26, "in_the_pure_crystal": 480}, "8 THz": {"by_the_defects": 58, "by_their_mass_alone": 5.9, "by_their_bonds_alone": 46, "in_the_pure_crystal": 680}}}, "lowest_resonance": {"frequency_THz": 8.6}, "the_guest's_neighbours": [{"to": "1 O", "distance_Å": 2.11, "stretching_constant_eV_per_Å2": 6.7}, {"to": "1 O", "distance_Å": 2.13, "stretching_constant_eV_per_Å2": 5.5}, {"to": "1 O", "distance_Å": 2.18, "stretching_constant_eV_per_Å2": 3.8}, {"to": "1 O", "distance_Å": 2.24, "stretching_constant_eV_per_Å2": 2.7}, {"to": "1 O", "distance_Å": 2.25, "stretching_constant_eV_per_Å2": 2.3}, {"to": "1 O", "distance_Å": 2.28, "stretching_constant_eV_per_Å2": 1.2}, {"to": "1 O", "distance_Å": 2.39, "stretching_constant_eV_per_Å2": -0.1}], "Zr's_neighbours_in_the_pure_crystal": [{"to": "1 O", "distance_Å": 2.06, "stretching_constant_eV_per_Å2": 6.4}, {"to": "1 O", "distance_Å": 2.07, "stretching_constant_eV_per_Å2": 5.7}, {"to": "1 O", "distance_Å": 2.15, "stretching_constant_eV_per_Å2": 3.5}, {"to": "2 O", "distance_Å": 2.17, "stretching_constant_eV_per_Å2": 3.2}, {"to": "1 O", "distance_Å": 2.26, "stretching_constant_eV_per_Å2": 1.2}, {"to": "1 O", "distance_Å": 2.26, "stretching_constant_eV_per_Å2": -0.1}], "principal_stiffnesses_against_moving_that_atom_alone_eV_per_Å2": {"In": [13.9, 16.8, 18.2], "Zr in the pure crystal": [21.6, 22.9, 23.0]}}, "HSE06": {"mean_conductivity_at_300_K_without_free_carriers_W_per_m_K": {"pure": 10.7, "1e17 per cm³": 10.7, "1e18 per cm³": 10.7, "1e19 per cm³": 10.6, "1e20 per cm³": 10.0, "1e21 per cm³": 7.33}, "defects_per_cm3_that_lower_it_by": {"a tenth": 1.8e+20, "half": "over 1e21"}, "with_1e20_defects_per_cm3": {"fall_at_300_K_percent": 6.2, "added_thermal_resistivity_at_300_K_m_K_per_kW": 6.2, "conductivity_at_300_K_with_part_of_the_scattering_W_per_m_K": {"the change of mass alone": 10.6, "the change of the bonds alone": 10.2}, "other_conductivities_W_per_m_K": {"along a, at 300 K": {"pure": 10.7, "with_defects": 10.0}, "along b, at 300 K": {"pure": 12.0, "with_defects": 11.2}, "across a and b, at 300 K": {"pure": 9.44, "with_defects": 8.9}, "at 200 K": {"pure": 17.5, "with_defects": 15.6}, "at 400 K": {"pure": 7.95, "with_defects": 7.61}, "at 600 K": {"pure": 5.42, "with_defects": 5.29}, "with boundaries that limit free paths to 20 nm, at 300 K": {"pure": 5.15, "with_defects": 4.88}, "with boundaries that limit free paths to 100 nm, at 300 K": {"pure": 7.5, "with_defects": 6.99}, "with boundaries that limit free paths to 1000 nm, at 300 K": {"pure": 9.53, "with_defects": 8.89}}, "below_which_half_of_the_heat_is_carried_by_relaxation_times_at_300_K": {"frequency_THz": {"pure": 2.9}, "free_path_nm": {"pure": 27}}, "mean_scattering_rates_of_phonons_at_300_K_per_ns": {"1.5 THz": {"by_the_defects": 0.81, "by_their_mass_alone": 0.035, "by_their_bonds_alone": 0.72, "in_the_pure_crystal": 54}, "2 THz": {"by_the_defects": 2.8, "by_their_mass_alone": 0.12, "by_their_bonds_alone": 2.3, "in_the_pure_crystal": 86}, "3 THz": {"by_the_defects": 27, "by_their_mass_alone": 1.1, "by_their_bonds_alone": 17, "in_the_pure_crystal": 170}, "4 THz": {"by_the_defects": 47, "by_their_mass_alone": 4.4, "by_their_bonds_alone": 30, "in_the_pure_crystal": 280}, "6 THz": {"by_the_defects": 39, "by_their_mass_alone": 5.5, "by_their_bonds_alone": 27, "in_the_pure_crystal": 490}, "8 THz": {"by_the_defects": 62, "by_their_mass_alone": 5.8, "by_their_bonds_alone": 50, "in_the_pure_crystal": 690}}}, "lowest_resonance": {"frequency_THz": 8.4}, "the_guest's_neighbours": [{"to": "1 O", "distance_Å": 2.1, "stretching_constant_eV_per_Å2": 6.7}, {"to": "1 O", "distance_Å": 2.12, "stretching_constant_eV_per_Å2": 5.6}, {"to": "1 O", "distance_Å": 2.17, "stretching_constant_eV_per_Å2": 4.0}, {"to": "1 O", "distance_Å": 2.23, "stretching_constant_eV_per_Å2": 2.9}, {"to": "1 O", "distance_Å": 2.24, "stretching_constant_eV_per_Å2": 2.4}, {"to": "1 O", "distance_Å": 2.29, "stretching_constant_eV_per_Å2": 0.8}, {"to": "1 O", "distance_Å": 2.4, "stretching_constant_eV_per_Å2": -0.5}], "Zr's_neighbours_in_the_pure_crystal": [{"to": "1 O", "distance_Å": 2.05, "stretching_constant_eV_per_Å2": 6.2}, {"to": "1 O", "distance_Å": 2.06, "stretching_constant_eV_per_Å2": 5.4}, {"to": "3 O", "distance_Å": 2.15, "stretching_constant_eV_per_Å2": 3.3}, {"to": "1 O", "distance_Å": 2.25, "stretching_constant_eV_per_Å2": 1.0}, {"to": "1 O", "distance_Å": 2.26, "stretching_constant_eV_per_Å2": -0.5}], "principal_stiffnesses_against_moving_that_atom_alone_eV_per_Å2": {"In": [14.0, 16.8, 18.4], "Zr in the pure crystal": [22.1, 23.4, 23.7]}}, "PBEsol": {"mean_conductivity_at_300_K_without_free_carriers_W_per_m_K": {"pure": 10.8, "1e17 per cm³": 10.8, "1e18 per cm³": 10.8, "1e19 per cm³": 10.8, "1e20 per cm³": 10.2, "1e21 per cm³": 7.39}, "defects_per_cm3_that_lower_it_by": {"a tenth": 1.7e+20, "half": "over 1e21"}, "with_1e20_defects_per_cm3": {"fall_at_300_K_percent": 6.3, "added_thermal_resistivity_at_300_K_m_K_per_kW": 6.2, "conductivity_at_300_K_with_part_of_the_scattering_W_per_m_K": {"the change of mass alone": 10.8, "the change of the bonds alone": 10.3}, "other_conductivities_W_per_m_K": {"along a, at 300 K": {"pure": 10.4, "with_defects": 9.78}, "along b, at 300 K": {"pure": 12.8, "with_defects": 11.9}, "across a and b, at 300 K": {"pure": 9.34, "with_defects": 8.79}, "at 200 K": {"pure": 17.9, "with_defects": 15.9}, "at 400 K": {"pure": 7.98, "with_defects": 7.64}, "at 600 K": {"pure": 5.42, "with_defects": 5.28}, "with boundaries that limit free paths to 20 nm, at 300 K": {"pure": 5.16, "with_defects": 4.88}, "with boundaries that limit free paths to 100 nm, at 300 K": {"pure": 7.55, "with_defects": 7.04}, "with boundaries that limit free paths to 1000 nm, at 300 K": {"pure": 9.64, "with_defects": 8.98}}, "below_which_half_of_the_heat_is_carried_by_relaxation_times_at_300_K": {"frequency_THz": {"pure": 2.8}, "free_path_nm": {"pure": 28}}, "mean_scattering_rates_of_phonons_at_300_K_per_ns": {"1.5 THz": {"by_the_defects": 0.9, "by_their_mass_alone": 0.039, "by_their_bonds_alone": 0.81, "in_the_pure_crystal": 55}, "2 THz": {"by_the_defects": 3.0, "by_their_mass_alone": 0.14, "by_their_bonds_alone": 2.6, "in_the_pure_crystal": 86}, "3 THz": {"by_the_defects": 25, "by_their_mass_alone": 1.3, "by_their_bonds_alone": 17, "in_the_pure_crystal": 170}, "4 THz": {"by_the_defects": 47, "by_their_mass_alone": 4.4, "by_their_bonds_alone": 29, "in_the_pure_crystal": 270}, "6 THz": {"by_the_defects": 41, "by_their_mass_alone": 5.2, "by_their_bonds_alone": 30, "in_the_pure_crystal": 480}, "8 THz": {"by_the_defects": 59, "by_their_mass_alone": 6.0, "by_their_bonds_alone": 47, "in_the_pure_crystal": 710}}}, "lowest_resonance": {"frequency_THz": 8.5}, "the_guest's_neighbours": [{"to": "1 O", "distance_Å": 2.1, "stretching_constant_eV_per_Å2": 6.7}, {"to": "1 O", "distance_Å": 2.13, "stretching_constant_eV_per_Å2": 5.5}, {"to": "1 O", "distance_Å": 2.18, "stretching_constant_eV_per_Å2": 3.9}, {"to": "1 O", "distance_Å": 2.23, "stretching_constant_eV_per_Å2": 2.8}, {"to": "1 O", "distance_Å": 2.25, "stretching_constant_eV_per_Å2": 2.3}, {"to": "1 O", "distance_Å": 2.28, "stretching_constant_eV_per_Å2": 1.2}, {"to": "1 O", "distance_Å": 2.37, "stretching_constant_eV_per_Å2": 0.2}], "Zr's_neighbours_in_the_pure_crystal": [{"to": "1 O", "distance_Å": 2.05, "stretching_constant_eV_per_Å2": 6.1}, {"to": "1 O", "distance_Å": 2.06, "stretching_constant_eV_per_Å2": 5.7}, {"to": "1 O", "distance_Å": 2.15, "stretching_constant_eV_per_Å2": 3.6}, {"to": "1 O", "distance_Å": 2.15, "stretching_constant_eV_per_Å2": 3.3}, {"to": "1 O", "distance_Å": 2.17, "stretching_constant_eV_per_Å2": 3.3}, {"to": "1 O", "distance_Å": 2.23, "stretching_constant_eV_per_Å2": 1.7}, {"to": "1 O", "distance_Å": 2.25, "stretching_constant_eV_per_Å2": 0.0}], "principal_stiffnesses_against_moving_that_atom_alone_eV_per_Å2": {"In": [13.4, 16.2, 17.6], "Zr in the pure crystal": [21.0, 22.5, 22.7]}}}, "agreement": "At 300 K, 1e20 of these defects per cm³ lower the mean conductivity by 6% in r²SCAN, 6.2% in HSE06 and 6.3% in PBEsol. So the methods agree closely on the added resistivity, whose largest value is 1.06 times the smallest. Beside that of the Zr that it replaces, the guest's mean stiffness is 28% lower in r²SCAN, 29% lower in HSE06 and 29% lower in PBEsol. In every method the change of the bonds alone scatters more than that of mass. The lowest resonance is at 8.6 THz in r²SCAN, 8.4 THz in HSE06 and 8.5 THz in PBEsol.", "structure": {"host": {"cell_in_Å": {"r²SCAN": {"a": 5.153, "b": 5.229, "c": 5.327, "β": 99.356}, "HSE06": {"a": 5.146, "b": 5.204, "c": 5.318, "β": 99.431}, "PBEsol": {"a": 5.128, "b": 5.215, "c": 5.293, "β": 99.557}}, "sites_in_r²SCAN": [["Zr", "4e", 0.2237, 0.0419, 0.2903], ["O", "4e", 0.0506, 0.7425, 0.5215], ["O", "4e", 0.4302, 0.1654, 0.6567]], "starting_structure": "a measured one from the Crystallography Open Database"}, "the_guest's_place_in_r²SCAN_as_fractions_of_the_cell": [0.227, 0.033, 0.293], "nearby_atoms_in_r²SCAN_in_Å_from_the_guest_with_x_along_a_and_y_in_the_plane_of_a_and_b": [["In", 0.0, 0.0, 0.0], ["O", 1.81, -1.05, 0.28], ["O", 1.15, 1.63, -0.74], ["O", -0.7, -1.46, -1.46], ["O", 0.75, 0.7, 1.99], ["O", -1.63, 1.18, 1.0], ["O", -1.14, -1.56, 1.21], ["O", -1.21, 1.14, -1.71], ["Zr", 2.47, -0.39, 2.19], ["Zr", -0.44, 2.21, 2.61], ["Zr", -2.25, -2.56, -0.44], ["Zr", 0.41, 2.21, -2.64], ["Zr", -2.67, -0.39, 2.18], ["Zr", -2.23, 2.63, -0.43]]}, "notes": {"on all the methods": ["These values are for this defect alone, spread at random, with no clusters or precipitates. The higher concentrations may be far more than the crystal can dissolve.", "A charged defect comes with free carriers or with other defects that balance its charge, and their own scattering is left out, as is any heat that carriers conduct. For a shallow dopant, the free carriers can scatter more than the dopant does.", "The charge's pull on the ions is included only within the supercell. In 16 tests in r²SCAN, carrying it on to 11 Å by Coulomb's law typically raised the added resistivity by about 10% (from −4 to +21%), so it's probably a little low here, unless other charges screen that pull. The rates at the lowest frequencies typically rose by half, and at most nearly threefold, while some others fell. In 56 more tests it moved the lowest resonance by over 10% in about a tenth, and at most by a factor of two.", "Spin–orbit coupling is left out.", "In r²SCAN, the added resistivity at 1e20 per cm³ changes by 1.2% without the finest mesh of wavevectors, by relaxation times, and by 3.6% if the second neighbours' own force constants come from the strain alone.", "One of the pure crystal's shear moduli can be found from its long waves in two ways, which elasticity requires to agree. As speeds of sound, they differ by 9% in r²SCAN, probably from errors in the supercell's most distant force constants. ", "The fit of r²SCAN's third-order constants leaves 11% of the cubic forces unexplained, against 3 to 6% in most of our crystals, so the pure crystal's scattering is less sure.", "The pure crystal's own force constants and scattering rates were calculated once beforehand, in 842 core-hours, which the runs below leave out.", "VASP prints its BRMIX warning once in a charged cell's first, rough run, since that starts from neutral atoms' density. That one is harmless."]}, "run_times": ["r²SCAN relaxation in VASP (72 atoms): 563 s on 16 vCPUs (AMD EPYC).", "r²SCAN force constants in VASP, 3 runs (72 atoms): 1,975 to 2,404 s each on 16 vCPUs (AMD EPYC, Intel Xeon).", "the change in the force constants, and the supercell's stability, 4 runs: 1 to 2 s each on 4 vCPUs (Intel Xeon).", "r²SCAN relaxation in VASP (144 atoms): 727 s on 32 vCPUs (Intel Xeon).", "r²SCAN force constants in VASP, 8 runs (144 atoms): 1,209 to 2,437 s each on 32 vCPUs (AMD EPYC, Intel Xeon).", "the T-matrix, and the Boltzmann equation in phono3py, 3 runs: 155 to 193 s each on 16 vCPUs (AMD EPYC, Intel Xeon).", "the scattering's phase shifts, for any resonances, 3 runs: 61 to 65 s each on 16 vCPUs (Intel Xeon).", "HSE06 relaxation in VASP (72 atoms): 617 s on 32 vCPUs (Intel Xeon).", "HSE06 force constants in VASP, 4 runs (72 atoms): 2,207 to 2,569 s each on 32 vCPUs (AMD EPYC).", "PBEsol relaxation in VASP (72 atoms): 198 s on 16 vCPUs (Intel Xeon).", "PBEsol force constants in VASP (72 atoms): 1,695 s on 16 vCPUs (AMD EPYC)."]}